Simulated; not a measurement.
{"formula": "La2AuSb", "space_group": "Cmcm", "property": "plasma frequency and Fermi velocity", "method": {"name": "r²SCAN+rVV10", "program": "The DFT code and BoltzTraP2 26.3.1", "known_error": "In our tests on 28 metals, its plasma frequencies missed the measured ones by 13% in the median and were mostly too high, most of all in the magnets Fe and FeSn, at 1.7 and 2.6 times the measured."}, "notes": ["BoltzTraP2 interpolated the bands from 1023 irreducible k-points. The sums over the Fermi surface are at 300 K, without spin–orbit coupling. The plasma frequency is Drude's, unscreened. All electrons are taken to have one mean free path λ, which isn't calculated. Correlations that make electrons heavier are left out."], "structure": {"cell": {"a": 4.29, "b": 24.54, "c": 4.739}, "sites": [["La", "4c", 0, 0.059, 0.25], ["La", "4c", 0, 0.3187, 0.25], ["Au", "4c", 0, 0.4594, 0.25], ["Sb", "4c", 0, 0.1871, 0.25]], "relaxed_in": "r²SCAN+rVV10", "starting_structure": "a calculated one from the Alexandria database"}, "values": {"plasma_frequency_eV": 2.65, "rms_fermi_velocity_1e5_m_per_s": 3.73, "resistivity_times_mean_free_path_1e-16_ohm_m2": 28.7, "lowest_plasma_frequency_eV": 1.16, "highest_plasma_frequency_eV": 3.18, "resistivity_times_mean_free_path_along_best_axis_1e-16_ohm_m2": 20.4, "resistivity_times_mean_free_path_along_worst_axis_1e-16_ohm_m2": 109}, "ground_state": {"method": "r²SCAN+rVV10", "program": "dft", "energy_above_hull_meV_per_atom": 97, "magnetic_order": "none"}, "notes_on_the_results": {"notes": ["The plasma frequency is 3.18 eV along c, 3.11 along a and 1.16 along b, with a root mean square of 2.65. On their own k-mesh, these sums have 0.60 states per eV and atom at the Fermi level.", "The resistivity times λ is 20.4 × 10⁻¹⁶ Ω m² along c, 21.6 along a and 109 along b, with a harmonic mean of 28.7."]}, "run_times": {"this_property": ["r²SCAN+rVV10 single point with band energies, 7 runs (8 atoms, 243 k-points): from 13 s (bands at 160 k-points) to 30 s (bands at 1,023 k-points) on 16 vCPUs (AMD EPYC), summing to 2.3 min.", "BoltzTraP2, band interpolation and Boltzmann transport, 4 runs (8 atoms, 6 bands): from 3 s (79 irreducible k-points) to 7 s (1,023 irreducible k-points) on 4 vCPUs (AMD EPYC), summing to 17 s.", "Together these used 38 vCPU-minutes."]}}